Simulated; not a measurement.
{"material": "amorphous Hf₀.₈Mg₀.₂O₁.₈ on monolayer MoS₂", "family": "amorphous insulators on monolayer channels", "design": {"channel": "MoS2", "host": "Hf", "guest": "Mg", "share": 0.2, "nitrogen": 0}, "what": "one periodic stack of partly crystallised Hf₀.₈Mg₀.₂O₁.₈ and monolayer MoS₂, with two interfaces", "formula": "Hf32Mg8Mo12H8O76S24", "method": "A stack is periodic, with one perfect trigonal prismatic sheet of 12 formula units between the two faces of a film of the insulator. The film was melted and quenched alone by the learned potential PET-MAD, with every mass set to 25 u, and four hydrogens on each face, which extra anions balance (two H₂O in an oxide). Restraints kept it within 21 Å, the anions apart, and each hydrogen on an anion near its face. That potential, with D3's dispersion, laid the sheet on the film and set the stack's height. Then r²SCAN+rVV10 relaxed its atoms for up to about eight steps at Γ, and r²SCAN at one other k-point lined up the sheet and the film's middle by the potentials at their atoms. The insulator's edges are medians over 6 cells of the glass alone, which PET-MAD quenched and r²SCAN relaxed. They are from PBE0 with 1/ε∞ of exact exchange, in one snapshot of PET-MAD's zero-point and 300 K vibrations. The sheet is cut from the 2H crystal, as r²SCAN+rVV10 relaxes that. Its edges are the free sheet's in HSE06, each moved as spin–orbit coupling moves r²SCAN's. The code is our DFT code, but for the crystal, the spin–orbit shifts and the glass's ε∞, which are VASP's.", "check_against_measurements": {"summary": "This method failed its check, against 20 barriers for holes by photoemission on MoS₂ and WS₂ of one or more layers. A change of insulator was 1.31 eV off (root mean square), where 0.5 was allowed and predicting no change gives 1.28. The values were 1.0 eV off, and the worst, one each of TiO₂ and ZnO, 2.5 eV. Three changes of channel on silica were 0.95 eV off, against 0.57. Six conduction edges by internal photoemission were from 0.4 eV too low to 1.4 eV too high. These figures are from before hydrogen was tethered to the anions in the melt. The channel's gap, which the barrier for electrons subtracts, is unchecked, as are the density, the permittivity and the bonds.", "properties": {}}, "caveats": ["The barriers rest on the dipoles of the film's faces, which the potential and the assumed amount of hydrogen set, and the standard errors leave that out. The potential feels no long-range field, and nothing keeps a film unpolarised. So a stack's barriers are for the film's middle, between faces whose own can differ by 2 eV. An insulator that is grown on a sheet may meet it quite differently, and its screening of the sheet's gap isn't included.", "A stack has a gap if r²SCAN gives it over 0.3 eV at its one k-point. The others are averaged in, and the mean is unsound if they are the majority.", "By our own rule, a cell is partly crystallised if its cations' strongest Bragg peak is over half a perfect crystal's. Glassy ones have 0.15 to 0.4 of it, and some lie between.", "The hybrid's gaps of these glasses can miss those of real films by about 2 eV either way. Silica's is 9.9 eV against a measured 8.9 (Afanas'ev and Stesmans, 2000).", "The quick quench leaves defects in some films, such as molecules of water, or silicon with under four anions."], "against_photoemission": "This very pair wasn't compared. In the check's HfO₂ on multilayer MoS₂, the barrier for holes is 0.19 eV above the median of 2 series of measurements (whose values span 0.2 eV). This design may miss by another amount.", "this_stack": {"electron_barrier_ev": 2.696, "hole_barrier_ev": 1.404, "r2scan_gap_at_one_k_point_ev": 2.11}, "mean_of_all_stacks": {"electron_barrier_ev": 2.757, "hole_barrier_ev": 1.343, "percent_with_a_gap": 100.0}, "partly_crystallised": true, "strongest_bragg_peak_of_the_cations": 0.537, "closest_pair_across_without_hydrogen": {"atoms": "S–O", "angstrom": 2.95}, "hydrogens_on_no_anion": 0, "oxygens_with_two_or_more_hydrogens": 0, "quench_ps": 14.7, "structure_from_learned_potential": {"lattice_angstrom": [[11.0, 0.0, 0.0], [-5.5, 9.526, 0.0], [0.0, 0.0, 22.855]], "sites_fractional": [["Mo", 0.1639, 0.6647, 0.0658], ["S", 0.8318, 0.3327, 0.9974], ["S", 0.8296, 0.3318, 0.1334], ["Mo", 0.329, 0.9974, 0.0643], ["S", 0.9981, 0.6667, 0.998], ["S", 0.9968, 0.6659, 0.1334], ["Mo", 0.1633, 0.1649, 0.0651], ["S", 0.8308, 0.8329, 0.9976], ["S", 0.8306, 0.8325, 0.1335], ["Mo", 0.3291, 0.4976, 0.0659], ["S", 0.9967, 0.1654, 0.9975], ["S", 0.9976, 0.1655, 0.1337], ["Mo", 0.4968, 0.832, 0.066], ["S", 0.1633, 0.4978, 0.9979], ["S", 0.1632, 0.4983, 0.134], ["Mo", 0.4966, 0.3326, 0.0641], ["S", 0.1624, 0.9984, 0.9967], ["S", 0.1644, 0.9994, 0.1332], ["Mo", 0.6635, 0.6655, 0.0654], ["S", 0.329, 0.3324, 0.9969], ["S", 0.3307, 0.3311, 0.1329], ["Mo", 0.8308, 0.9993, 0.0657], ["S", 0.4947, 0.6644, 0.9984], ["S", 0.4966, 0.665, 0.134], ["Mo", 0.6645, 0.1653, 0.0646], ["S", 0.3308, 0.8303, 0.9974], ["S", 0.33, 0.833, 0.1336], ["Mo", 0.8302, 0.4985, 0.0654], ["S", 0.4974, 0.1651, 0.9967], ["S", 0.4964, 0.1658, 0.1306], ["Mo", 0.9974, 0.833, 0.0655], ["S", 0.6645, 0.4999, 0.9968], ["S", 0.6625, 0.4977, 0.133], ["Mo", 0.997, 0.3315, 0.0658], ["S", 0.6642, 0.9976, 0.9975], ["S", 0.6639, 0.0001, 0.1335], ["O", 0.235, 0.847, 0.8702], ["O", 0.6981, 0.6279, 0.745], ["O", 0.5088, 0.1807, 0.6315], ["Hf", 0.1961, 0.8513, 0.3438], ["O", 0.0098, 0.9171, 0.5241], ["O", 0.4161, 0.6338, 0.6787], ["O", 0.841, 0.7262, 0.6533], ["Hf", 0.0213, 0.4229, 0.4598], ["O", 0.8052, 0.4025, 0.7494], ["O", 0.8689, 0.9732, 0.7823], ["O", 0.333, 0.0663, 0.5445], ["Hf", 0.3292, 0.4556, 0.4787], ["O", 0.2809, 0.6062, 0.8571], ["O", 0.45, 0.956, 0.4849], ["O", 0.1783, 0.2397, 0.7925], ["O", 0.4155, 0.523, 0.7879], ["Hf", 0.4517, 0.6663, 0.5928], ["Hf", 0.6607, 0.7688, 0.473], ["Mg", 0.508, 0.5159, 0.3435], ["Hf", 0.7625, 0.0385, 0.5993], ["O", 0.6329, 0.3904, 0.5435], ["O", 0.5654, 0.8902, 0.6221], ["Mg", 0.126, 0.3058, 0.59], ["O", 0.8502, 0.5147, 0.4383], ["Hf", 0.5197, 0.8553, 0.3358], ["O", 0.3062, 0.0374, 0.7651], ["O", 0.9642, 0.1149, 0.5649], ["O", 0.98, 0.7296, 0.3732], ["O", 0.0074, 0.4233, 0.596], ["O", 0.9743, 0.4012, 0.3758], ["Mg", 0.8902, 0.3575, 0.8177], ["O", 0.2116, 0.1807, 0.6046], ["Hf", 0.0514, 0.9927, 0.6091], ["Hf", 0.0921, 0.6511, 0.5904], ["O", 0.3557, 0.0641, 0.3696], ["Hf", 0.8803, 0.5133, 0.3504], ["O", 0.0675, 0.6436, 0.2987], ["O", 0.5278, 0.5501, 0.4317], ["O", 0.5, 0.1656, 0.2587], ["O", 0.077, 0.4741, 0.7746], ["Hf", 0.6269, 0.4361, 0.4558], ["O", 0.3675, 0.883, 0.2836], ["O", 0.7483, 0.6397, 0.4944], ["Hf", 0.9746, 0.3821, 0.693], ["O", 0.3946, 0.3077, 0.4851], ["O", 0.6025, 0.8318, 0.7557], ["O", 0.8616, 0.8657, 0.4348], ["Hf", 0.4008, 0.9801, 0.8262], ["O", 0.3581, 0.9132, 0.6658], ["Hf", 0.781, 0.3417, 0.5753], ["O", 0.517, 0.6863, 0.3167], ["O", 0.3013, 0.4734, 0.5636], ["Hf", 0.437, 0.9869, 0.585], ["Mg", 0.4564, 0.8282, 0.7029], ["Mg", 0.7777, 0.8302, 0.7181], ["O", 0.5454, 0.9225, 0.8522], ["Hf", 0.9725, 0.0669, 0.4765], ["O", 0.7431, 0.9726, 0.5105], ["O", 0.0932, 0.2987, 0.6786], ["O", 0.624, 0.7109, 0.8781], ["O", 0.4472, 0.6849, 0.498], ["Hf", 0.7224, 0.595, 0.5872], ["O", 0.1527, 0.1058, 0.4268], ["Mg", 0.4134, 0.2667, 0.5805], ["Hf", 0.7232, 0.0332, 0.7962], ["O", 0.7971, 0.182, 0.8632], ["O", 0.1387, 0.9745, 0.3018], ["Hf", 0.3342, 0.0921, 0.4582], ["O", 0.6309, 0.0972, 0.3679], ["O", 0.5219, 0.4964, 0.6236], ["O", 0.117, 0.8413, 0.62], ["Hf", 0.861, 0.5995, 0.7156], ["Hf", 0.4827, 0.7143, 0.8292], ["O", 0.8958, 0.5789, 0.5625], ["Hf", 0.5059, 0.5171, 0.7131], ["O", 0.0319, 0.7316, 0.7663], ["O", 0.3167, 0.7977, 0.769], ["Hf", 0.959, 0.7506, 0.4592], ["O", 0.6526, 0.7347, 0.5666], ["O", 0.7392, 0.4445, 0.6512], ["O", 0.7726, 0.3211, 0.3069], ["O", 0.3809, 0.3102, 0.3358], ["O", 0.6046, 0.8775, 0.4168], ["Hf", 0.1893, 0.8799, 0.7104], ["O", 0.5882, 0.0903, 0.7571], ["O", 0.8636, 0.1329, 0.4201], ["Hf", 0.5514, 0.2281, 0.3404], ["Hf", 0.1831, 0.1501, 0.3394], ["O", 0.6584, 0.4505, 0.359], ["O", 0.5609, 0.2259, 0.4406], ["Hf", 0.6599, 0.081, 0.4593], ["O", 0.1079, 0.3013, 0.4855], ["O", 0.3309, 0.7852, 0.3812], ["O", 0.4901, 0.3292, 0.7337], ["O", 0.9628, 0.525, 0.8682], ["O", 0.7234, 0.9989, 0.2916], ["O", 0.0318, 0.192, 0.3176], ["O", 0.037, 0.5964, 0.6762], ["O", 0.0914, 0.997, 0.7007], ["O", 0.8876, 0.2097, 0.7557], ["O", 0.8316, 0.2918, 0.4966], ["O", 0.4407, 0.1769, 0.8566], ["Hf", 0.6133, 0.2528, 0.7043], ["O", 0.8682, 0.9923, 0.6611], ["Hf", 0.1467, 0.6693, 0.825], ["O", 0.0982, 0.6235, 0.4958], ["Hf", 0.0265, 0.1286, 0.7358], ["O", 0.1846, 0.8692, 0.444], ["Hf", 0.3039, 0.7464, 0.4664], ["Hf", 0.8533, 0.1912, 0.3376], ["O", 0.7869, 0.2232, 0.6485], ["O", 0.3083, 0.7517, 0.5701], ["O", 0.2332, 0.5387, 0.4338], ["O", 0.6437, 0.1196, 0.5556], ["Mg", 0.2172, 0.4317, 0.8059], ["Mg", 0.344, 0.2203, 0.7929], ["H", 0.1127, 0.6084, 0.2733], ["H", 0.576, 0.2004, 0.2311], ["H", 0.4006, 0.9667, 0.2594], ["H", 0.7656, 0.9577, 0.2678], ["H", 0.469, 0.211, 0.8958], ["H", 0.6656, 0.6524, 0.8771], ["H", 0.9351, 0.5398, 0.9063], ["H", 0.7612, 0.162, 0.9024]]}, "structure_after_r2scan": {"lattice_angstrom": [[11.0, 0.0, 0.0], [-5.5, 9.526, 0.0], [0.0, 0.0, 22.855]], "sites_fractional": [["Mo", 0.161, 0.714, 0.0686], ["S", 0.8277, 0.3805, 0.0007], ["S", 0.8273, 0.3805, 0.1374], ["Mo", 0.3267, 0.0466, 0.0681], ["S", 0.9942, 0.7138, 0.0003], ["S", 0.9943, 0.7143, 0.137], ["Mo", 0.161, 0.2136, 0.0683], ["S", 0.8272, 0.8808, 0.0002], ["S", 0.8274, 0.8803, 0.1371], ["Mo", 0.3271, 0.5475, 0.0686], ["S", 0.9941, 0.2139, 0.0003], ["S", 0.9948, 0.2137, 0.1372], ["Mo", 0.4937, 0.8806, 0.0691], ["S", 0.1603, 0.547, 0.0003], ["S", 0.161, 0.5475, 0.1373], ["Mo", 0.4943, 0.3819, 0.0677], ["S", 0.1602, 0.0468, 0.9997], ["S", 0.161, 0.0471, 0.1369], ["Mo", 0.6606, 0.7143, 0.0684], ["S", 0.3269, 0.3812, 0.9996], ["S", 0.3278, 0.3806, 0.1366], ["Mo", 0.8278, 0.0473, 0.0689], ["S", 0.4933, 0.7146, 0.0005], ["S", 0.4938, 0.7137, 0.1373], ["Mo", 0.661, 0.2142, 0.0687], ["S", 0.3282, 0.8801, 0.0004], ["S", 0.3269, 0.8812, 0.137], ["Mo", 0.8274, 0.5473, 0.0689], ["S", 0.4946, 0.2141, 0.0001], ["S", 0.493, 0.2153, 0.1352], ["Mo", 0.994, 0.8807, 0.0685], ["S", 0.662, 0.5485, 1.0], ["S", 0.6601, 0.5471, 0.1368], ["Mo", 0.9943, 0.3805, 0.0689], ["S", 0.6609, 0.047, 0.0007], ["S", 0.6609, 0.0476, 0.1374], ["O", 0.2352, 0.8329, 0.87], ["O", 0.7, 0.6144, 0.7425], ["O", 0.5358, 0.1887, 0.6235], ["Hf", 0.1925, 0.8295, 0.3433], ["O", 0.0212, 0.9139, 0.5223], ["O", 0.4119, 0.6153, 0.68], ["O", 0.8549, 0.7234, 0.653], ["Hf", 0.0144, 0.3988, 0.4603], ["O", 0.8012, 0.3882, 0.746], ["O", 0.8699, 0.9623, 0.7835], ["O", 0.3386, 0.054, 0.5443], ["Hf", 0.3287, 0.4394, 0.4793], ["O", 0.2828, 0.5966, 0.8541], ["O", 0.4492, 0.9379, 0.4827], ["O", 0.1813, 0.2326, 0.7892], ["O", 0.4226, 0.5122, 0.7882], ["Hf", 0.4608, 0.6478, 0.5945], ["Hf", 0.6606, 0.7563, 0.47], ["Mg", 0.5035, 0.4964, 0.341], ["Hf", 0.7549, 0.9983, 0.5962], ["O", 0.6472, 0.3885, 0.5413], ["O", 0.5567, 0.8641, 0.6237], ["Mg", 0.1243, 0.2854, 0.5878], ["O", 0.8477, 0.4953, 0.4393], ["Hf", 0.5157, 0.8354, 0.3329], ["O", 0.3067, 0.0289, 0.7671], ["O", 0.9604, 0.093, 0.5651], ["O", 0.9843, 0.7103, 0.376], ["O", 0.9819, 0.408, 0.5931], ["O", 0.9733, 0.3844, 0.3756], ["Mg", 0.89, 0.3463, 0.8156], ["O", 0.2151, 0.1677, 0.6041], ["Hf", 0.0559, 0.9786, 0.609], ["Hf", 0.0915, 0.6389, 0.5879], ["O", 0.3533, 0.0424, 0.369], ["Hf", 0.8795, 0.4971, 0.3516], ["O", 0.0636, 0.6248, 0.2972], ["O", 0.5192, 0.5304, 0.4285], ["O", 0.5023, 0.1344, 0.2574], ["O", 0.0754, 0.4636, 0.7726], ["Hf", 0.6242, 0.4206, 0.4533], ["O", 0.3612, 0.8583, 0.2811], ["O", 0.7357, 0.6225, 0.4911], ["Hf", 0.9675, 0.3666, 0.6893], ["O", 0.3965, 0.2927, 0.4865], ["O", 0.6017, 0.8179, 0.7571], ["O", 0.864, 0.8507, 0.4349], ["Hf", 0.4008, 0.9686, 0.8265], ["O", 0.378, 0.927, 0.6691], ["Hf", 0.7558, 0.2994, 0.5758], ["O", 0.5133, 0.6673, 0.313], ["O", 0.2995, 0.4587, 0.5649], ["Hf", 0.4335, 0.9661, 0.5844], ["Mg", 0.4535, 0.8119, 0.7029], ["Mg", 0.7801, 0.818, 0.7196], ["O", 0.5453, 0.9097, 0.8529], ["Hf", 0.9744, 0.0525, 0.4756], ["O", 0.7453, 0.9578, 0.5057], ["O", 0.0866, 0.2844, 0.6752], ["O", 0.6224, 0.6909, 0.8817], ["O", 0.4504, 0.6688, 0.5008], ["Hf", 0.7381, 0.594, 0.5838], ["O", 0.1552, 0.0913, 0.4249], ["Mg", 0.4151, 0.2519, 0.5768], ["Hf", 0.7239, 0.0226, 0.7966], ["O", 0.7962, 0.1727, 0.8633], ["O", 0.137, 0.9537, 0.3006], ["Hf", 0.3325, 0.0706, 0.4575], ["O", 0.6299, 0.0797, 0.3666], ["O", 0.5346, 0.5024, 0.6218], ["O", 0.1337, 0.839, 0.6215], ["Hf", 0.8669, 0.5904, 0.7122], ["Hf", 0.4869, 0.7016, 0.8306], ["O", 0.9311, 0.6412, 0.5506], ["Hf", 0.5076, 0.5028, 0.7124], ["O", 0.0339, 0.7222, 0.7643], ["O", 0.3136, 0.789, 0.767], ["Hf", 0.9599, 0.7371, 0.4636], ["O", 0.6734, 0.7436, 0.5688], ["O", 0.7587, 0.445, 0.6442], ["O", 0.7699, 0.3031, 0.3069], ["O", 0.3837, 0.2878, 0.3313], ["O", 0.6006, 0.8572, 0.4136], ["Hf", 0.196, 0.8747, 0.7101], ["O", 0.5871, 0.0791, 0.7592], ["O", 0.8653, 0.1187, 0.4182], ["Hf", 0.5499, 0.2102, 0.3389], ["Hf", 0.1837, 0.1304, 0.3373], ["O", 0.6571, 0.4338, 0.3586], ["O", 0.5578, 0.2081, 0.4392], ["Hf", 0.6577, 0.0637, 0.4563], ["O", 0.1056, 0.2821, 0.4881], ["O", 0.328, 0.7646, 0.3804], ["O", 0.4915, 0.314, 0.7297], ["O", 0.9592, 0.5153, 0.8659], ["O", 0.7226, 0.9797, 0.2911], ["O", 0.0328, 0.1741, 0.3162], ["O", 0.0419, 0.585, 0.6744], ["O", 0.0961, 0.9906, 0.7009], ["O", 0.8869, 0.1979, 0.756], ["O", 0.8205, 0.2672, 0.4955], ["O", 0.4428, 0.1666, 0.8575], ["Hf", 0.6161, 0.235, 0.7032], ["O", 0.8671, 0.9778, 0.6627], ["Hf", 0.1456, 0.6581, 0.8228], ["O", 0.1012, 0.5937, 0.4971], ["Hf", 0.0249, 0.1172, 0.7347], ["O", 0.1852, 0.8478, 0.4474], ["Hf", 0.3026, 0.7261, 0.4655], ["Hf", 0.8546, 0.1756, 0.3363], ["O", 0.7777, 0.1992, 0.6517], ["O", 0.3056, 0.7417, 0.5709], ["O", 0.2326, 0.5172, 0.4329], ["O", 0.6405, 0.086, 0.5558], ["Mg", 0.2207, 0.4248, 0.8014], ["Mg", 0.3477, 0.2127, 0.7928], ["H", 0.1092, 0.5905, 0.2715], ["H", 0.5837, 0.1673, 0.2327], ["H", 0.3986, 0.9474, 0.26], ["H", 0.7668, 0.936, 0.2703], ["H", 0.4714, 0.2029, 0.8965], ["H", 0.6918, 0.6671, 0.8701], ["H", 0.9242, 0.5273, 0.9026], ["H", 0.7536, 0.1513, 0.9015]]}, "definitions": "The barrier for holes is the channel's valence edge less the insulator's, and that for electrons is the insulator's conduction edge less the channel's. By our own rule, the glass's valence edge passes over one filled level for every 20 anions, which in oxides usually puts it 0.2 to 0.7 eV under the highest, and with nitrogen can put it further. Its conduction edge passes over up to as many empty levels that are spread over fewer than ten atoms.", "run_times": ["r²SCAN and HSE06 on the channel in our DFT code, 2 runs (3 to 12 atoms): 8 to 30 s each on 16 vCPUs (AMD EPYC, Intel Xeon).", "melt, quench and vibrations of the glass with PET-MAD, 6 runs (98 atoms): 1,162 to 2,651 s each on 4 vCPUs (AMD EPYC, Intel Xeon).", "r²SCAN relaxation of the glass in our DFT code, 6 runs (98 atoms): 187 to 298 s each on 16 vCPUs (AMD EPYC).", "levels of the glass in our DFT code, once with HSE06 and twice with dielectric-dependent PBE0, 6 runs (98 atoms): 358 to 426 s each on 16 vCPUs (AMD EPYC).", "melt and quench of the film with PET-MAD, 16 runs (124 atoms): 1,850 to 2,844 s each on 4 vCPUs (AMD EPYC).", "relaxation of the sheet on the film with PET-MAD and D3, 16 runs (160 atoms): 450 to 684 s each on 4 vCPUs (AMD EPYC).", "r²SCAN+rVV10 relaxation of the stack in our DFT code, 16 runs (160 atoms): 81 to 270 s each on 16 vCPUs (AMD EPYC, Intel Xeon)."]}